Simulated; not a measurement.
{"formula": "La2CeNiPt2Sn3", "space_group": "Amm2", "property": "orbital make-up of the electronic states", "method": {"name": "r²SCAN, with Löwdin's projections of the states", "program": "our DFT code", "known_error": "In our tests on 61 crystals, our DFT code and VASP agreed within 0.05 eV on a centre and 1 point on a share nine times in ten, but another choice of orbitals often changes a share by 10 to 60% of itself, and typically moves a centre by 0.1 eV, or by 0.3 for an early metal's d and 0.7 for a metal's p."}, "notes": ["Our DFT code projects the states on free atoms' orbitals, made orthogonal by Löwdin's method, and our own script averages over energy, so counts and shares are approximate.", "A shell's centre is the mean energy of the middle 80% of its filled states, over all its element's atoms, and its marks are the means around their 10% and 90% points. Its count includes its share of the bonds, so a formally empty shell has one too.", "Energies are from the Fermi level, and states are counted down to −12 eV, or −17 for La 5d, Ce 5d, Sn 5s and Sn 5p. A shell may have gaps between its marks, so its centre is a mean and needn't be a level. Weight in a distant band can pull a mark far out, and the centre too.", "Densities of states are of both spins, and are converged to about 5%, except beside narrow peaks and in dips. Those at the Fermi level are averaged over about 0.1 eV, so beside a steep edge they take in its tail.", "The rest of the states lies in shells that aren't named, such as most elements' outer s, or in no orbital, as between the atoms. Most metals' empty p shells aren't projected on, so their neighbours' counts and shares take in part of that weight.", "The d shells of La and Ce are wide enough to take in part of the neighbours' states, so their weight in the filled states and at the Fermi level can be too high.", "The f shell of La is empty in the free atom, so its count is mixed in from other states, and its weight in the filled states and at the Fermi level depends much on the projection.", "These states are calculated without spin–orbit coupling, which would split Ce 4f, Pt 5d and Sn 5p.", "The remaining notes are on the crystal's structure and ground state.", "r²SCAN leaves the 4f electron of trivalent Ce at the Fermi level, which can make an insulator a metal. A partly filled 4f shell has several states in r²SCAN, and a calculation can end in one that is up to 0.1 eV per atom above the lowest.", "r²SCAN can give a metal moments that are too large, or that the real one lacks, and can choose the wrong order."], "caution": "The crystal's structure or ground state is in some doubt; see the notes after the results.", "structure": {"cell": {"a": 4.092, "b": 13.288, "c": 7.66}, "sites": [["La", "4d", 0, 0.2068, 0], ["Ce", "2a", 0, 0, 0.3804], ["Ni", "2a", 0, 0, 0.7904], ["Pt", "4e", 0.5, 0.1637, 0.2952], ["Sn", "2b", 0.5, 0, 0.0322], ["Sn", "4e", 0.5, 0.1184, 0.6729]], "relaxed_in": "r²SCAN", "starting_structure": "a calculated one from the Open Quantum Materials Database"}, "values": {"filled_shells": {"La 5d": {"electrons_per_atom": 2.2, "centre_eV": -2.85, "lower_mark_eV": -6.3, "upper_mark_eV": -0.6}, "La 4f": {"electrons_per_atom": 0.2, "centre_eV": -2.18, "lower_mark_eV": -4.3, "upper_mark_eV": -0.5}, "Ce 5d": {"electrons_per_atom": 2.2, "centre_eV": -2.91, "lower_mark_eV": -6.3, "upper_mark_eV": -0.6}, "Ce 4f": {"electrons_per_atom": 1.2, "centre_eV": -0.43, "lower_mark_eV": -2.4, "upper_mark_eV": -0.1}, "Ni 3d": {"electrons_per_atom": 8.9, "centre_eV": -2.0, "lower_mark_eV": -2.9, "upper_mark_eV": -1.1}, "Pt 5d": {"electrons_per_atom": 8.9, "centre_eV": -3.59, "lower_mark_eV": -4.4, "upper_mark_eV": -2.5}, "Sn 5s": {"electrons_per_atom": 1.4, "centre_eV": -7.65, "lower_mark_eV": -9.6, "upper_mark_eV": -3.2}, "Sn 5p": {"electrons_per_atom": 2.7, "centre_eV": -2.89, "lower_mark_eV": -5.6, "upper_mark_eV": -0.8}}, "states_at_the_fermi_level_per_eV_per_atom": 0.42, "mean_states_per_eV_per_atom_in_ranges_from_the_fermi_level": {"−1.5 to 0 eV": 0.62, "−0.3 to 0 eV": 0.59, "0 to 0.3 eV": 0.46, "0 to 1.5 eV": 1.06}, "shares_at_the_fermi_level_percent": {"La 5d": 19, "Ce 4f": 18, "Sn 5p": 17, "Ni 3d": 12, "Ce 5d": 9, "Pt 5d": 6, "Sn 5s": 4, "La 4f": 3, "the rest": 12}, "states_at_the_fermi_level_per_eV_per_atom_of_its_element": {"La 5d": 0.35, "La 4f": 0.052, "Ce 5d": 0.35, "Ce 4f": 0.7, "Ni 3d": 0.45, "Pt 5d": 0.11, "Sn 5s": 0.057, "Sn 5p": 0.21}}, "ground_state": {"method": "r²SCAN", "program": "our DFT code", "energy_above_hull_meV_per_atom": 1, "magnetic_order": "antiferromagnetic", "kind_of_order_is_decided_in_this_method": false}, "notes_on_the_results": {"notes": ["Within 1.5 eV of the Fermi level the density of states, per eV and atom and averaged over about 0.1 eV, is highest (2.72) at the upper end of that range. Within 1.5 eV of the Fermi level it is lowest (0.34) at +0.05 eV.", "The remaining notes are on the crystal's structure and ground state.", "The magnetic order is undecided, since the lowest states are too close to rank with confidence.", "Spin–orbit coupling takes the ground state's density of states at the Fermi level from 0.42 to 0.12 per eV per atom."]}, "run_times": {"this_property": ["Our DFT code, r²SCAN single point with density of states (18 atoms, 6×6×6 k-mesh, 10×10×10 k-mesh for the density of states, spin-polarised): 7.4 min on 16 vCPUs (Intel Xeon)."]}}